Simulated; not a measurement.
{"formula": "CsGd(SeO4)2", "space_group": "P-3", "property": "band gap", "method": {"name": "HSE06, without phonons or spin–orbit coupling", "program": "dft", "known_error": "In our tests on 19 crystals other than halides to which it gave over 6 eV, HSE06 missed the measured gap, mostly an edge of absorption, by 0.65 eV on average, and was usually too narrow."}, "notes": ["HSE06 with spin–orbit coupling isn't set up here for magnets.", "The remaining notes are on the crystal's structure and ground state.", "r²SCAN can choose the wrong magnetic order, or give one to a crystal that really has none."], "caution": "The crystal's structure or ground state is in some doubt; see the notes after the results.", "structure": {"cell": {"a": 5.493, "c": 8.968}, "sites": [["Cs", "1a", 0, 0, 0], ["Gd", "1b", 0, 0, 0.5], ["Se", "2d", "1/3", "2/3", 0.279], ["O", "2d", "1/3", "2/3", 0.0988], ["O", "6g", 0.0835, 0.3618, 0.3438]], "relaxed_in": "r²SCAN", "starting_structure": "a guess, made by putting other elements into another crystal's structure, and relaxing or resizing it with learned potentials"}, "values": {"band_gap_eV": 6.19, "gap_type": "direct", "valence_top_at": "Γ", "conduction_bottom_at": "Γ", "least_direct_gap_eV": 6.19, "band_gap_with_spin_orbit_eV": null}, "ground_state": {"method": "r²SCAN", "program": "dft", "energy_above_hull_meV_per_atom": 0, "band_gap_eV": 4.91, "magnetic_order": "ferromagnetic", "kind_of_order_is_decided_in_this_method": false}, "notes_on_the_results": {"notes": ["Both edges belong to the majority spin.", "The remaining notes are on the crystal's structure and ground state.", "The magnetic order is undecided, since the lowest states are too close to rank with confidence."]}, "run_times": {"this_property": ["HSE06 single point with band energies (12 atoms, 24 k-points, bands at 1 k-point, spin-polarised): 32 s on 16 vCPUs (Intel Xeon)."]}}